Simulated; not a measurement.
{"formula": "AgP2", "space_group": "P2_1/c", "property": "effective masses", "method": {"name": "r²SCAN without spin–orbit coupling or phonons, as the bare bands' conductivity masses, averaged over each edge's carriers at 300 K", "program": "The DFT code and BoltzTraP2 26.3.1", "known_error": "In our tests against HSE06 with spin–orbit coupling, r²SCAN's mean masses were 8% off for the electrons of 12 semiconductors and 13% off for the holes of nine, which were mostly too light."}, "notes": ["A carrier's mass is the harmonic mean over directions.", "The distance to the next band is the least at one k-point, among the states within 0.1 eV of the edge.", "Coordinates of k are in the reciprocal axes of the conventional cell."], "values": {"electron_mass_mₑ": 0.46, "electron_masses_by_direction_mₑ": {"at 4° from the normal to the ab plane": 0.44, "along b": 0.44, "at 4° from a": 0.49}, "electron_density_of_states_mass_mₑ": 0.7, "effective_density_of_conduction_states_at_300_K_per_cm3": 1.5e+19, "conduction_bottom_at": "near k = (0.08, 0, 0.2)", "distance_to_the_next_conduction_band_eV": 0.27, "hole_mass_mₑ": 0.36, "hole_masses_by_direction_mₑ": {"along b": 0.24, "at 9° from the normal to the ab plane": 0.29, "at 9° from a": 1.6}, "hole_density_of_states_mass_mₑ": 0.5, "effective_density_of_valence_states_at_300_K_per_cm3": 8.8e+18, "valence_top_at": "zone-boundary point k = (0.5, 0, 0)", "distance_to_the_next_valence_band_eV": 0.97}, "structure": {"cell": {"a": 6.21, "b": 5.085, "c": 7.842, "beta": 113.32}, "sites": [["Ag", "4e", 0.1421, 0.0495, 0.4018], ["P", "4e", 0.2761, 0.7297, 0.7001], ["P", "4e", 0.4114, 0.094, 0.0844]], "relaxed_in": "r²SCAN", "starting_structure": "a measured one from the Crystallography Open Database"}, "ground_state": {"method": "r²SCAN", "program": "dft", "energy_above_hull_meV_per_atom": 0, "magnetic_order": "none"}, "notes_on_the_results": {"notes": ["The remaining notes are on the crystal's structure and ground state.", "At its size, the gap in r²SCAN is typically 20 to 40% too narrow, by our tests, and can be under half the real one."]}, "run_times": {"this_property": ["r²SCAN single point with band energies, 6 runs (12 atoms, 96 k-points): from 5 s (bands at 70 k-points) to 20 s (bands at 320 k-points) on 16 vCPUs, summing to 70 s.", "BoltzTraP2, band interpolation and Boltzmann transport (12 atoms, 4 bands, 653 irreducible k-points): 31 s on 4 vCPUs (Intel Xeon).", "Together these used 21 vCPU-minutes."]}}